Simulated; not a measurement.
{"film": "amorphous Ga₂O₃", "defect": "one added H", "series": "Added H atoms in amorphous Ga₂O₃, from site to site", "method": "Plane-wave PAW DFT in our DFT code, at the one k-point (¼, ¼, ¼) and at the film's own fixed lattice. r²SCAN found the structures, with the middle of a smooth cutoff at 330 eV in the searches and then at 540 eV. HSE06, DD-PBE0 and HISS are single points at those structures, at 510 eV. DD-PBE0 has 1/ε∞ = 0.307 of exact exchange, by the film's calculated ε∞, and HISS is a double range-separated hybrid. An even number of electrons was relaxed without spin, and then tested for a lower magnetic state in r²SCAN, but in the hybrids only at saddles with a narrow gap. \"HSE06, relaxed\" is no single point, but has each structure converged again in HSE06. At each charge DFT relaxed starting structures about the site, and for a full shell that stayed there a learned potential proposed more. The lowest form at the site was taken, which needn't be the lowest in the cell. Where hops were searched, it then settled, step by step, into any lower minimum that it reaches with its electrons kept, either over less than 0.2 eV or, if that minimum is no hop away, by a way no higher than its lowest hop. Values are for the settled form unless they say otherwise. H was searched throughout one sphere, of radius 3.5 Å about an O, so its forms lie at different places. At +1 it's a hydroxyl. At −1 it was searched as H⁻ on metal, and separately as a hydroxyl beside two electrons that metals trap within 4.2 Å of the H, and a level takes the lower of those in each method unless it says otherwise. That second search mostly began by drawing two metals together as the O between them made way. It had no learned potential, hops or settling, so how fast its form arises is unknown, and charge 0 wasn't started from it. A hop moves an O or H by over 1.5 Å to another site, or changes what an H is bonded to. It keeps any trapped electrons at every minimum and saddle on its way, and in r²SCAN has a barrier back of at least 0.15 eV. Its barrier is r²SCAN's highest saddle over the start, with no zero-point energy or correction for images. Where it has several, those within 0.1 eV of that one were tested too, and some lower ones, as where its prefactor is large. Its rate adds the waiting time over any of them that lengthens the wait by a quarter or more in some method. An untested one may still be the slowest. A rate is along that one way, and counts no time in any minimum but the start. A hop's end may fall further. A single hop may be undone, so these aren't the activation energies of diffusion. Climbing-image nudged elastic bands (NEBs) ran towards the likeliest neighbouring minima. A saddle was sought at each hump, and any that converged was relaxed down both sides, until saddles, or NEBs with no hump, joined the two ends, or a few rounds had run. The lowest hops found are given, with each sort of end in turn. Rates are from harmonic transition-state theory with quantum modes and no thermal expansion, times Skodje and Truhlar's tunnelling factor for a parabolic barrier. A prefactor is one saddle's rate divided by exp(−barrier/kT), so it includes the zero-point energy, which the barrier leaves out. Every method's rate has r²SCAN's prefactor, in which any other mode within 15 cm⁻¹ of zero counts as 15. The modes are the whole cell's, at the lower cutoff. Structures and charges are r²SCAN's. In, Ga and Zn count as bonded to O within 2.65, 2.35 and 2.5 Å, and to H within 2.45, 2.2 and 2.25. A bond to O is broken or made if it passes that by 0.15 Å on both sides. Coordinates are in Å from the O, the vacant site, the H or the middle of two H.", "film's_making": "The film is modelled by 8 cubic, periodic and stoichiometric cells of 180 atoms, with no surface and no hydrogen of their own. A learned potential cooled each from a melt, at 10 K/ps from 1,900 to 700 K, at no pressure. r²SCAN relaxed the cells to zero pressure, though a cube keeps a shear stress of about 1 GPa, and aged them: it put a vacancy (neutral, and +2) or a proton at each O, or a hydride beside each metal atom, relaxed, undid that and relaxed again, and kept any form that was over 0.04 eV lower with no O–O or metal–metal bond. A wider search can still find lower ones. A sputtered or ALD film isn't made so, and its structure may differ.", "known_errors": "At 34 sites r²SCAN's search was repeated with twice the effort and another seed. Of their 50 lowest barriers, 37 stayed within 0.05 eV. The rest moved by a median of 24%, and three several-fold, mostly as the defect began in another form. At the full cutoff and with opposite finite differences, 12 hops' r²SCAN prefactors moved by 0.08 of a decade (root mean square; 20%), but the harmonic approximation itself wasn't tested. Converged again in cells eight times as large, in r²SCAN at the lower cutoff, 61 barriers moved by 0.10 eV (root mean square; 12% of their mean), and most where the defect rearranges the film widely. Nine more had saddles whose filled level lay over r²SCAN's conduction edge or within 0.3 eV of it, and at least four of those ionised. Even with their electrons kept at the defect, the nine fell by 25% on average (17% in HSE06 at those structures), and two by over 75%. At the same structures, 31 r²SCAN barriers differed in VASP by 0.05 eV (root mean square; 6%). Against the RPA at the same structures, 36 barriers of defects with H were on average 12% lower in r²SCAN, and 7 to 8% in HSE06 and DD-PBE0, while HISS's scattered by 12%. For 24 of bare vacancies, the root mean square difference was 5% in HSE06 and DD-PBE0, 10% in r²SCAN and 14% in HISS. ", "lab_check": "We found no measurement of single hops in a film, or of H⁻'s, so only H⁺'s long-range diffusion was tested. For H⁺ in crystalline In₂O₃, HSE06's diffusivity at 450 °C was 6 times the measured one, within our bar of 30 times, but its activation energy was 44% (0.21 eV) too high, which misses our bar of 25%. In amorphous InGaZnO₄, HSE06's diffusivity (a geometric mean of eight cells) was off from four measured ones by a factor of 12 (from the logarithms' root mean square), within the bar of 30, being about 12 times too low at 100 °C and 19 times too high at 400. Its activation energy was 54% (0.44 eV) over the slope through those four, which misses the bar of 25%, and the other methods' were 46 to 68% over. The search was widened after the first comparison, in which HSE06 had a factor of 14 and 61%. The four are from one study, by way of a later paper's figure, of films rich in H whose ratio we took to be 1:1:1, and don't lie on one line: deuterium's slope up to 200 °C is 0.89 eV, and H's from 300 °C is 1.29. In crystalline ZnO, where we set no bar as measured slopes disagree, HSE06's diffusivity at 300 °C was about 85 times two measured ones, which traps may lower. Models of films' anneals and transistors' drift that were built on like calculations have missed their tests against measurements.", "cell": {"atoms": "Ga72 O108", "side_Å": 12.82, "film's_density_g/cm³": 5.26}, "site": "cell 4, site 179, an O that was chosen at random, apart from its cell's others", "charges": [{"charge": "+1", "start": {"hydrogen_is": "a hydroxyl", "hydrogen": [{"nearest_O_Å": 1.006, "next_O_Å": 1.57, "between_those_O_Å": 2.53, "nearest_O's_metals": "Ga at 1.84 Å (4 O), Ga at 1.87 Å (5 O)", "Bader_charge_e": 0.65}]}, "search": "22 relaxations at neighbouring places, 21 NEBs and 24 saddles", "hops": [{"hop": "the proton moves to another O", "saddles_on_the_way": 1, "H_moves_Å": [2.19], "film's_change": {"furthest_move": "O by 0.50 Å", "bonds_broken": "1 Ga–O"}, "saddle": {"its_unstable_mode_moves_most": "H", "hydrogen": [{"nearest_O_Å": 0.992, "next_O_Å": 1.7, "between_those_O_Å": 2.43, "nearest_O's_metals": "Ga at 1.86 Å (4 O), Ga at 1.87 Å (4 O)", "Bader_charge_e": 0.62}], "atoms_within_3.5_Å_of_the_moving_H_xyz": "H 0.00 0.00 0.00; O 0.07 0.94 -0.31; O 1.20 -0.89 0.82; Ga 0.16 1.60 1.43; Ga 1.12 0.50 -1.79; O -0.87 -2.44 -0.59; O -2.60 0.76 -0.28; Ga 0.60 -2.58 0.64; O 0.29 -0.84 -2.70; O -0.72 0.61 2.77; Ga 2.95 -0.63 0.48; O 2.78 -0.17 -1.33; O -1.29 2.72 1.52; O -0.41 -2.45 2.40; Ga 0.13 -2.65 -2.23; O 1.77 2.03 2.18", "imaginary_wavenumber_cm⁻¹": 412}, "end": {"hydrogen_is": "a hydroxyl", "hydrogen": [{"nearest_O_Å": 1.066, "next_O_Å": 1.34, "between_those_O_Å": 2.37, "nearest_O's_metals": "Ga at 1.83 Å (5 O), Ga at 1.84 Å (4 O)", "Bader_charge_e": 0.63}]}, "end_over_the_start_eV": {"r²SCAN": 0.41, "HSE06": 0.38, "DD-PBE0": 0.36, "HISS": 0.33, "HSE06, relaxed": 0.37}, "barrier_eV": {"r²SCAN": 0.58, "HSE06": 0.56, "DD-PBE0": 0.54, "HISS": 0.51, "HSE06, relaxed": 0.56}, "barrier's_range_across_methods": {"eV": 0.06, "percent_of_their_mean": 12}, "zero-point_change_eV": 0.0, "rates": {"100 °C": {"prefactor_THz": 11.0, "log10_of_the_rate_per_second": {"r²SCAN": 5.3, "HSE06": 5.5, "DD-PBE0": 5.7, "HISS": 6.1, "HSE06, relaxed": 5.5}, "range_in_decades": 0.9, "H's_rate_over_D's": 1.3}, "250 °C": {"prefactor_THz": 13.0, "log10_of_the_rate_per_second": {"r²SCAN": 7.6, "HSE06": 7.7, "DD-PBE0": 7.9, "HISS": 8.2, "HSE06, relaxed": 7.7}, "range_in_decades": 0.6, "H's_rate_over_D's": 1.2}, "400 °C": {"prefactor_THz": 14.0, "log10_of_the_rate_per_second": {"r²SCAN": 8.8, "HSE06": 9.0, "DD-PBE0": 9.1, "HISS": 9.3, "HSE06, relaxed": 9.0}, "range_in_decades": 0.5, "H's_rate_over_D's": 1.2}}}, {"hop": "the proton moves to another O", "saddles_on_the_way": 1, "H_moves_Å": [1.37], "film's_change": {"furthest_move": "Ga by 0.36 Å", "bonds_broken": "1 Ga–O"}, "saddle": {"its_unstable_mode_moves_most": "H", "hydrogen": [{"nearest_O_Å": 1.228, "next_O_Å": 1.25, "between_those_O_Å": 2.44, "nearest_O's_metals": "Ga at 1.81 Å (4 O), Ga at 1.86 Å (5 O)", "Bader_charge_e": 0.62}], "atoms_within_3.5_Å_of_the_moving_H_xyz": "H 0.00 0.00 0.00; O 0.86 0.07 0.88; O -0.56 0.13 -1.11; O -1.74 -0.40 1.23; Ga 2.08 -0.68 -0.23; Ga 0.17 1.88 -1.22; O 2.05 0.99 -1.25; O -0.80 2.45 0.33; Ga -1.56 1.39 1.64; O 1.29 -2.01 -1.21; Ga -2.46 -0.99 -0.42; Ga -0.12 -1.26 -2.39; Ga 1.05 0.03 2.73; O -1.70 -2.16 -1.64; O -0.30 1.39 2.99", "imaginary_wavenumber_cm⁻¹": 1065}, "end": {"hydrogen_is": "a hydroxyl", "hydrogen": [{"nearest_O_Å": 0.987, "next_O_Å": 1.93, "between_those_O_Å": 2.76, "nearest_O's_metals": "Ga at 1.93 Å (5 O), Ga at 1.95 Å (6 O)", "Bader_charge_e": 0.61}]}, "end_over_the_start_eV": {"r²SCAN": 0.33, "HSE06": 0.34, "DD-PBE0": 0.35, "HISS": 0.39, "HSE06, relaxed": 0.34}, "barrier_eV": {"r²SCAN": 0.59, "HSE06": 0.63, "DD-PBE0": 0.67, "HISS": 0.75, "HSE06, relaxed": 0.64}, "barrier's_range_across_methods": {"eV": 0.16, "percent_of_their_mean": 25}, "zero-point_change_eV": -0.12, "rates": {"100 °C": {"prefactor_THz": 680.0, "log10_of_the_rate_per_second": {"r²SCAN": 6.9, "HSE06": 6.3, "DD-PBE0": 5.7, "HISS": 4.7, "HSE06, relaxed": 6.3}, "range_in_decades": 2.2, "H's_rate_over_D's": 4.2}, "250 °C": {"prefactor_THz": 200.0, "log10_of_the_rate_per_second": {"r²SCAN": 8.7, "HSE06": 8.2, "DD-PBE0": 7.8, "HISS": 7.1, "HSE06, relaxed": 8.2}, "range_in_decades": 1.6, "H's_rate_over_D's": 2.7}, "400 °C": {"prefactor_THz": 110.0, "log10_of_the_rate_per_second": {"r²SCAN": 9.7, "HSE06": 9.3, "DD-PBE0": 9.0, "HISS": 8.4, "HSE06, relaxed": 9.3}, "range_in_decades": 1.2, "H's_rate_over_D's": 2.2}}}, {"hop": "the proton moves to another O", "saddles_on_the_way": 3, "H_moves_Å": [4.59], "film's_change": {"furthest_move": "O by 0.86 Å", "move_over_0.5_Å": "1 O", "bonds_broken": "1 Ga–O"}, "saddle": {"its_unstable_mode_moves_most": "H", "hydrogen": [{"nearest_O_Å": 1.18, "next_O_Å": 1.28, "between_those_O_Å": 2.4, "nearest_O's_metals": "Ga at 1.83 Å (4 O), Ga at 1.86 Å (5 O)", "Bader_charge_e": 0.62}], "atoms_within_3.5_Å_of_the_moving_H_xyz": "H 0.00 0.00 0.00; O -1.10 -0.44 -0.01; O 1.01 0.62 -0.47; Ga -0.35 1.60 -1.40; Ga -1.02 -1.58 -1.44; O -1.02 2.19 0.39; O -0.36 -0.08 2.56; Ga -1.85 -0.83 1.64; O 0.67 -2.35 -1.10; O -1.15 0.05 -2.52; O 1.96 -1.47 1.46; Ga 0.76 -2.66 0.74; Ga 2.25 1.73 0.36; Ga 1.72 0.01 2.58; O -1.06 -2.76 1.02; O 1.49 1.77 2.10; Ga -0.33 2.32 2.11", "imaginary_wavenumber_cm⁻¹": 846}, "end": {"hydrogen_is": "a hydroxyl", "hydrogen": [{"nearest_O_Å": 0.972, "next_O_Å": 1.93, "between_those_O_Å": 2.83, "nearest_O's_metals": "Ga at 1.92 Å (4 O), Ga at 2.00 Å (6 O)", "Bader_charge_e": 0.61}]}, "end_over_the_start_eV": {"r²SCAN": -0.04, "HSE06": 0.0, "DD-PBE0": 0.0, "HISS": 0.05, "HSE06, relaxed": -0.01}, "barrier_eV": {"r²SCAN": 0.65, "HSE06": 0.68, "DD-PBE0": 0.7, "HISS": 0.74, "HSE06, relaxed": 0.68}, "barrier's_range_across_methods": {"eV": 0.09, "percent_of_their_mean": 13}, "zero-point_change_eV": -0.11, "rates": {"100 °C": {"prefactor_THz": 770.0, "log10_of_the_rate_per_second": {"r²SCAN": 6.1, "HSE06": 5.7, "DD-PBE0": 5.5, "HISS": 4.9, "HSE06, relaxed": 5.7}, "range_in_decades": 1.2, "H's_rate_over_D's": 3.7}, "250 °C": {"prefactor_THz": 280.0, "log10_of_the_rate_per_second": {"r²SCAN": 8.2, "HSE06": 7.9, "DD-PBE0": 7.7, "HISS": 7.3, "HSE06, relaxed": 7.9}, "range_in_decades": 0.9, "H's_rate_over_D's": 2.5}, "400 °C": {"prefactor_THz": 170.0, "log10_of_the_rate_per_second": {"r²SCAN": 9.4, "HSE06": 9.1, "DD-PBE0": 9.0, "HISS": 8.7, "HSE06, relaxed": 9.1}, "range_in_decades": 0.7, "H's_rate_over_D's": 2.1}}}]}, {"charge": "−1", "start": {"hydrogen_is": "H on metal", "hydrogen": [{"nearest_O_Å": 2.404, "its_metals": "Ga at 1.57 Å (3 O), Ga at 2.17 Å (4 O)", "Bader_charge_e": -0.47}]}, "search": "43 relaxations at neighbouring places, 20 NEBs and 34 saddles", "hops": [{"hop": "from H on metal to a hydroxyl", "saddles_on_the_way": 1, "H_moves_Å": [2.2], "film's_change": {"furthest_move": "Ga by 0.65 Å", "move_over_0.5_Å": "1 Ga and 1 O", "bonds_broken": "1 Ga–O", "bonds_made": "1 Ga–O"}, "saddle": {"its_unstable_mode_moves_most": "H", "hydrogen": [{"nearest_O_Å": 1.292, "next_O_Å": 2.7, "between_those_O_Å": 2.65, "nearest_O's_metals": "Ga at 1.84 Å (4 O), Ga at 2.01 Å (5 O)", "Bader_charge_e": 0.1}], "atoms_within_3.5_Å_of_the_moving_H_xyz": "H 0.00 0.00 0.00; O 1.26 0.03 0.30; Ga -1.59 -0.07 -0.99; Ga 1.32 -1.36 -0.90; Ga -1.57 0.24 1.83; Ga 1.06 1.73 1.35; O 0.79 2.56 -0.35; O 0.47 -0.98 -2.48; O -0.75 1.88 1.82; O -0.85 -1.48 2.19; O -1.70 1.78 -1.61; O -2.94 0.26 0.54; O 0.40 -2.96 -0.45; Ga -0.63 -2.96 1.07; Ga -0.96 3.12 -0.61; O 1.63 0.67 2.83; O -2.23 -1.62 -2.06", "imaginary_wavenumber_cm⁻¹": 1206}, "end": {"hydrogen_is": "a hydroxyl", "hydrogen": [{"nearest_O_Å": 0.981, "next_O_Å": 2.02, "between_those_O_Å": 2.95, "nearest_O's_metals": "Ga at 1.88 Å (4 O), Ga at 2.19 Å (5 O)", "Bader_charge_e": 0.6}], "trapped_electrons": {"of_the_highest_filled_level": "Ga with 3 O has 35% (and gains 0.97 e)"}}, "end_over_the_start_eV": {"r²SCAN": 1.19, "HSE06": 1.2, "DD-PBE0": 1.32, "HISS": 1.53, "HSE06, relaxed": 1.2}, "barrier_eV": {"r²SCAN": 1.71, "HSE06": 1.79, "DD-PBE0": 1.9, "HISS": 2.11, "HSE06, relaxed": 1.8}, "barrier's_range_across_methods": {"eV": 0.4, "percent_of_their_mean": 22}, "zero-point_change_eV": -0.13, "rates": {"100 °C": {"prefactor_THz": 2300.0, "log10_of_the_rate_per_second": {"r²SCAN": -7.7, "HSE06": -8.8, "DD-PBE0": -10.3, "HISS": -13.1, "HSE06, relaxed": -8.9}, "range_in_decades": 5.5, "H's_rate_over_D's": 3.8}, "250 °C": {"prefactor_THz": 620.0, "log10_of_the_rate_per_second": {"r²SCAN": -1.6, "HSE06": -2.4, "DD-PBE0": -3.6, "HISS": -5.5, "HSE06, relaxed": -2.5}, "range_in_decades": 3.9, "H's_rate_over_D's": 2.3}, "400 °C": {"prefactor_THz": 360.0, "log10_of_the_rate_per_second": {"r²SCAN": 1.8, "HSE06": 1.2, "DD-PBE0": 0.3, "HISS": -1.2, "HSE06, relaxed": 1.1}, "range_in_decades": 3.0, "H's_rate_over_D's": 1.9}}, "notes": ["At the end, in r²SCAN, the highest filled level lies over the conduction edge or within 0.3 eV of it, so in a larger cell the band may take its electrons."]}, {"hop": "H moves among the metals", "saddles_on_the_way": 1, "H_moves_Å": [3.34], "film's_change": {"furthest_move": "O by 2.62 Å", "move_over_0.5_Å": "5 O and 4 Ga", "bonds_broken": "4 Ga–O", "bonds_made": "6 Ga–O"}, "saddle": {"its_unstable_mode_moves_most": "H", "hydrogen": [{"nearest_O_Å": 2.182, "its_metals": "Ga at 1.55 Å (4 O)", "Bader_charge_e": -0.36}], "atoms_within_3.5_Å_of_the_moving_H_xyz": "H 0.00 0.00 0.00; Ga 1.21 0.36 -0.90; O -0.28 1.22 1.79; O 0.78 -1.45 -1.73; Ga -1.71 0.21 2.02; O 1.24 2.31 -0.91; O 2.63 0.34 1.02; Ga 1.31 0.69 2.48; O 0.11 1.07 -2.75; O -2.75 -0.80 0.84; O -1.81 2.02 -1.30; Ga -1.75 0.60 -2.42; O 0.41 -3.05 0.91; O -2.25 -1.14 -2.14; O -1.02 -1.36 2.90; Ga -2.50 -2.26 -0.53; O 3.06 -0.14 -1.52; Ga 0.62 -3.21 -1.01", "imaginary_wavenumber_cm⁻¹": 173}, "end": {"hydrogen_is": "H on metal", "hydrogen": [{"nearest_O_Å": 2.374, "its_metals": "Ga at 1.68 Å (4 O), Ga at 1.72 Å (4 O)", "Bader_charge_e": -0.48}]}, "end_over_the_start_eV": {"r²SCAN": 0.96, "HSE06": 1.06, "DD-PBE0": 1.12, "HISS": 1.25, "HSE06, relaxed": 1.06}, "barrier_eV": {"r²SCAN": 2.09, "HSE06": 2.23, "DD-PBE0": 2.32, "HISS": 2.48, "HSE06, relaxed": 2.23}, "barrier's_range_across_methods": {"eV": 0.39, "percent_of_their_mean": 17}, "zero-point_change_eV": -0.08, "rates": {"100 °C": {"prefactor_THz": 160.0, "log10_of_the_rate_per_second": {"r²SCAN": -14.0, "HSE06": -15.9, "DD-PBE0": -17.1, "HISS": -19.3, "HSE06, relaxed": -15.9}, "range_in_decades": 5.3, "H's_rate_over_D's": 1.1}, "250 °C": {"prefactor_THz": 120.0, "log10_of_the_rate_per_second": {"r²SCAN": -6.0, "HSE06": -7.4, "DD-PBE0": -8.2, "HISS": -9.8, "HSE06, relaxed": -7.4}, "range_in_decades": 3.8, "H's_rate_over_D's": 1.1}, "400 °C": {"prefactor_THz": 100.0, "log10_of_the_rate_per_second": {"r²SCAN": -1.6, "HSE06": -2.7, "DD-PBE0": -3.3, "HISS": -4.5, "HSE06, relaxed": -2.7}, "range_in_decades": 2.9, "H's_rate_over_D's": 1.0}}}]}], "note_on_the_runs": "A run of rough relaxations has up to four, with the time of all and the steps of the longest.", "run_times": ["rough r²SCAN relaxations of a search, in our DFT code, 18 runs (181 atoms): 161 to 714 s each on 8 vCPUs (AMD EPYC).", "rough r²SCAN bands, with their saddles and descents, in our DFT code, 41 runs (181 atoms): 257 to 3,153 s each on 8 vCPUs (AMD EPYC).", "r²SCAN saddle search and single point, in our DFT code, 5 runs (181 atoms): 263 to 353 s each on 8 vCPUs (AMD EPYC).", "single points in HSE06, DD-PBE0, HISS, with the search for lower states, in our DFT code, 10 runs (181 atoms): 35 to 59 s each on one H200.", "HSE06 saddle search and single point, in our DFT code, 5 runs (181 atoms): 23 to 32 s each on one H200.", "r²SCAN relaxation and single point, in our DFT code, 5 runs (181 atoms): 221 to 326 s each on 8 vCPUs (AMD EPYC).", "HSE06 relaxation and single point, in our DFT code, 5 runs (181 atoms): 20 to 26 s each on one H200.", "the whole cell's rough r²SCAN force constants, by finite differences, in our DFT code, 7 runs (181 atoms): 167 to 213 s each on one H200."]}